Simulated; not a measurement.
{"property": "core-level binding energies and their shifts (XPS)", "surface": "bare TiN(100)", "species": "ZnMe2 (dimethylzinc), adsorbed whole. Its Zn is bonded to 1 N of the surface.", "structure_from": "r²SCAN+rVV10 in our DFT code relaxed it, after a search with a learned potential. It's the lowest structure found in which the adsorbate stays whole, and its reactions, which may lead lower, weren't searched for. In that functional it lies at -1.08 eV from the clean slab and the free adsorbate.", "series": ["Core levels after adsorption of ZnMe2 on the metals, nitrides and oxides that meet in selective deposition, changing the surface"], "slab": "The slab was cut from the bulk crystal, with 4 atomic layers. The lowest 2 are held at the bulk's places. Here its cell has 52 Ti, 52 N, Zn, 2 C and 6 H in all, on 1.16 nm², which makes 0.86 of the added species per nm².", "definition": "A binding energy is the energy that takes one electron out of that atom's core shell, with the other electrons relaxed and the nuclei held, as in the main line of an X-ray photoelectron spectrum (XPS). It counts from the Fermi level. For a shift from a gas, the clean face's work function is added. A shift is this line less the other, so that a positive one is a higher binding energy. Its initial-state part is the change in the depth of the shell's Kohn–Sham level without a hole, and its final-state part is the rest, which is negative where the hole is better screened. Satellites, multiplets and vibrations are left out.", "method": "Plane-wave PAW DFT in VASP 6.6.1, in r²SCAN, RPBE and PBEsol, all on that one structure, with a cutoff of 450 eV, real-space projectors, Gaussian smearing of 0.15 eV, a Γ-centred 3×3 mesh, and the Coulomb kernel cut off across the vacuum. The PAW files are Ti_sv, N_GW, Zn, C and H. Each energy is the difference of two self-consistent total energies, with and without the hole (ΔSCF). The hole is spherical and has no spin, and the rest of the core is frozen. The runs have no spin. The electron goes to the Fermi level. Our own classical correction, for a charge and its mirror image with the calculated dipole, takes out the repulsion of the hole's periodic images. Charges are Bader's, from critic2, and count the hole's own. They're only a rough guide to a shift, since a hole makes its atom's basin swell, and the border between two atoms of one element moves easily. So a species' gain of Bader electrons overstates what the hole draws from the slab, most of all where its atom is bonded to the surface. A bond here is a distance within about 0.4 Å of the sum of two covalent radii.", "scale": "The calculation gives only differences, so each functional is made to match one measured line of each element, which no shift depends on: Zn 2p3/2 at 1021.8 eV from the Fermi level in zinc (as given by the X-Ray Data Booklet); C 1s at 290.84 eV in CH4 gas (as given by Wang and Chong, 2025); N 1s at 405.52 eV in NH3 gas (as given by Jana and Herbert, 2023); Ti 2p3/2 at 453.8 eV from the Fermi level in titanium (as given by the X-Ray Data Booklet).", "known_errors": "Our lab check was on faces of metals, clean and with atoms or small molecules. r²SCAN missed 19 measured shifts of the substrate's own top atoms by 0.07 eV on average, or 20% of their mean size (RPBE by 0.06 eV and PBEsol by 0.06 eV), and by 0.1 at most, and had the right sign in 15 of the 15 of 0.2 eV or more. It missed 34 binding energies by 0.20 eV on average, or 0.05% (RPBE by 0.26 eV and PBEsol by 0.27 eV), and by 0.7 at most. In a change of those from one species or surface to another it missed by 0.29 eV, or 23% of the changes' mean size. That met our own marks. It had no case like this one, with such a species on this sort of substrate, so these values' errors may be larger. The scale of Zn and Ti is set in a metallic crystal, and carries over to other materials less well. On such scales r²SCAN's binding energies of gases were off from measurements by -0.1 to +0.1 eV for Sn, -1.2 to -0.3 eV for Ti, -1.1 to -0.3 eV for Cr, +0.3 to +0.4 eV for Fe and +0.2 to +0.9 eV for Co (at most 0.3%), and no other element was tested. A distance between such a line and another element's has that error too, and shifts between like compounds should be surer. On the molecules by which we chose the PAW files, r²SCAN's shifts differed on average from those of all-electron PySCF, whose whole core relaxes, by 0.14 eV for Zn (6%; 3 molecules; 0.29 eV in the final-state part alone), 0.05 eV for C (1%; 10 molecules; 0.03 eV in the final-state part alone), 0.04 eV for N (1%; 8 molecules; 0.02 eV in the final-state part alone) and 0.09 eV for Ti (3%; 3 molecules; 0.10 eV in the final-state part alone). In tests on Al, Cu or Ru, a line moved by 0.02 eV on average and 0.07 at most with the holes twice as far apart, at the same coverage (6 holes, in PBEsol); by 0.01 eV on average and 0.02 at most with a finer k-mesh (6 holes, in PBEsol); by 0.04 eV on average and 0.14 at most with a cutoff of 600 eV and exact projectors (6 holes, in r²SCAN). At the top of a tall species the holes' distance moved one by 0.11 eV. No thicker slab of a metal was tested. No shift of a surface species from a free molecule was checked against measurements, and such a one also has the error of the face's vacuum level. The lines are for this coverage, and include the field of the species in the other cells. In three PBEsol tests outside metals, a quarter of the coverage moved a line by 0.14 to 0.37 eV, or 14 to 27% of the species' change to the vacuum level. A line also depends on its structure: bonds 0.02 Å shorter moved one molecule's Hf 4f by 0.22 eV.", "substrate": {"about": "Its own lines are of a hole in a supercell of 128 atoms of the bulk crystal, at the slab's calculated lattice. The scales' crystals have lattices of their own, so even a pure metal's line can differ a little from the one that sets its scale.", "binding_energy_eV": {"Ti 2p3/2": {"r²SCAN": 454.73, "RPBE": 454.75, "PBEsol": 454.76}, "N 1s": {"r²SCAN": 397.22, "RPBE": 397.22, "PBEsol": 397.43}}, "clean_face's_work_function_eV": {"r²SCAN": 2.71, "RPBE": 2.63, "PBEsol": 2.91}, "work_function_with_the_species_in_r²SCAN_eV": 3.0}, "lines": [{"line": "Zn 2p3/2", "atom": "Zn1", "which_is": "Zn in ZnMe2, bonded to 2 C, and to N of the surface", "atoms_like_it_with_itself": 1, "bond_lengths_ang": {"C": [1.98, 1.98], "surface N": [2.07]}, "height_over_the_clean_face's_outermost_heavy_atom_ang": 2.0, "binding_energy_eV": {"r²SCAN": 1022.07, "RPBE": 1022.02, "PBEsol": 1021.97}, "shifts": [{"from": "free ZnMe2's Zn bonded to 2 C", "eV": {"r²SCAN": -3.91, "RPBE": -3.92, "PBEsol": -3.78}, "initial-state_part_in_r²SCAN_eV": -0.77, "final-state_part_in_r²SCAN_eV": -3.14}], "in_r²SCAN": {"bader_charge_without_and_with_the_hole_e": [0.78, 1.06], "species'_gain_of_bader_electrons_with_the_hole": 0.66, "correction_for_the_hole's_images_already_included_eV": -0.01}}, {"line": "C 1s", "atom": "C2", "which_is": "C in ZnMe2, bonded to 3 H and Zn", "atoms_like_it_with_itself": 2, "bond_lengths_ang": {"H": [1.09, 1.09, 1.1], "Zn": [1.98]}, "height_over_the_clean_face's_outermost_heavy_atom_ang": 2.7, "doubt": "With a hole in every cell the work function is under 2 eV, so the species probably draws too many electrons. In one such test, putting the holes twice as far apart cut those by 30%, and the line by 0.11 eV.", "binding_energy_eV": {"r²SCAN": 284.47, "RPBE": 284.44, "PBEsol": 284.43}, "shifts": [{"from": "free ZnMe2's C bonded to 3 H and Zn", "eV": {"r²SCAN": -2.38, "RPBE": -2.48, "PBEsol": -2.36}, "initial-state_part_in_r²SCAN_eV": -0.11, "final-state_part_in_r²SCAN_eV": -2.27}], "in_r²SCAN": {"bader_charge_without_and_with_the_hole_e": [-0.38, -1.19], "species'_gain_of_bader_electrons_with_the_hole": 0.49, "correction_for_the_hole's_images_already_included_eV": -0.04}}, {"line": "N 1s", "atom": "N3", "which_is": "surface N bonded to 5 Ti, and to Zn of the species", "atoms_like_it_with_itself": 1, "bond_lengths_ang": {"Ti": [2.11, 2.13, 2.13, 2.18, 2.18], "species Zn": [2.07]}, "height_over_the_clean_face's_outermost_heavy_atom_ang": 0.0, "binding_energy_eV": {"r²SCAN": 397.08, "RPBE": 397.09, "PBEsol": 397.3}, "shifts": [{"from": "the substrate's own line", "eV": {"r²SCAN": -0.14, "RPBE": -0.13, "PBEsol": -0.14}, "initial-state_part_in_r²SCAN_eV": -0.09, "final-state_part_in_r²SCAN_eV": -0.05}], "in_r²SCAN": {"bader_charge_without_and_with_the_hole_e": [-1.79, -1.5], "correction_for_the_hole's_images_already_included_eV": 0.0}}], "agreement_of_the_functionals": {"shifts_whose_sign_they_agree_on": 3, "shifts_whose_sign_they_disagree_on": 0, "their_mean_span": "0.09 eV, or 4% of the shifts' mean size"}, "clean_face's_top_atoms'_binding_energies_in_r²SCAN_eV": ["N bonded to 5 Ti, 0.0 Å deep: 396.83", "N bonded to 6 Ti, 2.2 Å deep: 397.44"], "structure": {"about": "In Å, with z along the outward normal. The atoms with lines are numbered, and the rest of the species and the slab's nearest atoms follow.", "cell_ang": [[10.77, 0.0, 0.0], [0.0, 10.77, 0.0], [0.0, 0.0, 20.0]], "atoms": ["Zn1 0.00 0.00 0.00", "C2 0.35 -1.83 0.68", "N3 0.00 -0.01 -2.07", "C -0.36 1.83 0.68", "H -1.24 1.76 1.32", "H -0.55 2.72 0.05", "H 0.49 2.11 1.30", "H 0.55 -2.71 0.06", "H 1.22 -1.75 1.35", "H -0.51 -2.11 1.30", "Ti 0.00 -0.01 -4.18", "Ti -0.41 2.08 -2.13", "Ti 0.41 -2.09 -2.13", "Ti -2.13 -0.43 -2.21", "Ti 2.13 0.42 -2.21", "N -0.83 4.14 -2.05", "N 0.83 -4.15 -2.04", "N -0.41 2.06 -4.17", "N 0.41 -2.07 -4.17", "N -2.07 -0.42 -4.19", "N 2.07 0.41 -4.19", "N 1.67 2.48 -2.05", "N 2.50 -1.66 -2.05", "N -2.50 1.65 -2.05", "N -1.67 -2.50 -2.05", "Ti -2.90 3.72 -2.19", "Ti 1.25 4.55 -2.19", "Ti 2.90 -3.73 -2.19", "Ti -1.25 -4.57 -2.19"]}, "run_times": ["the ground state of a slab in VASP, in PBEsol and then RPBE and then r²SCAN (113 atoms): 2,218 s on 16 vCPUs (AMD EPYC).", "a core hole of a slab in VASP, in PBEsol and then RPBE and then r²SCAN, 3 runs (113 atoms): 2,760 to 3,425 s each on 16 vCPUs (AMD EPYC, Intel Xeon)."]}